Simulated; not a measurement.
{"property": "capture of carriers at a defect's level", "host": "α-quartz SiO₂", "formula": "SiO2", "space_group": "P3_221", "defect": "an interstitial B", "symbol": "B_i", "level": "(0/-1)", "method": "Every value is calculated by DFT, and not measured, in our plane-wave PAW DFT code. Each is under its method's name: the screened hybrid HSE06; DD-r²SCAN, which is r²SCAN with a share of 1/ε∞ = 0.417 of unscreened exact exchange; the middle-range hybrid HISS; or plain r²SCAN, whose gap is too narrow. The cell has 144 sites, on r²SCAN's lattice, with one mean-value k-point and smooth cutoffs centred on 510 eV (HSE06 and HISS) and 540 eV (DD-r²SCAN and r²SCAN). Each charge's start came from a search of many sites, shapes and spins in r²SCAN and HSE06. HSE06 relaxed those starts. To find two states that a downhill path joins, one charge's structure is then given the other charge and relaxed. Each method relaxed both states at those spins, and followed each along the line through the minima, with closed shells kept unpolarised. Lower electronic states were searched for at both minima's structures, and not at the other points. The points take a looser SCF tolerance than the default, which moved a test's energy by under 0.2 meV. Where the carrier leaves its orbital on the defect, the difference of the two curves is extended as a straight line. Levels have Kumagai and Oba's correction (Phys. Rev. B 89, 195205), and count from that method's own band edges. The ions beyond the cell are added, as a second vibration that a point charge displaces, to the relaxation energies, Huang–Rhys factors, light, barriers and cross-sections. Cross-sections follow Alkauskas, Yan and Van de Walle (Phys. Rev. B 90, 075202), on each method's anharmonic curves. All take HSE06's electron–phonon coupling with the bands within 26 meV of the edge, uncorrected for the cell's charge, and a point charge's Sommerfeld factor at HSE06's harmonic mean mass. That analysis is by our own code. There is no spin–orbit coupling, dispersion term, vibrational entropy or narrowing of the gap by vibrations.", "lab_check": {"result": "This kind missed most of the marks that were set before it was compared with measurements. Only its levels passed. The figures are HSE06's, mostly for Si, Ge and GaN, and no gate oxide or silicon nitride was checked.", "levels": "Passed in HSE06 and DD-r²SCAN, and missed in the other two. 55 of 57 were found, and missed by 0.13 eV on average (10% of the gap), and by up to 0.67. DD-r²SCAN's missed by 0.13, HISS's by 0.18 and r²SCAN's by 0.28. Differences within a host missed by 0.14 eV, which is 90% of their mean size, though those over 0.2 eV had the right sign in 93% of pairs. The only three in oxides (Ga₂O₃ and ZnO) were all about 0.4 eV too shallow (34 to 71% of their depth). HSE06's gaps of GaN and AlN are 8% too narrow, and the other hybrids' 5 to 16% too wide. Oxides' gaps may be further off.", "relaxation_energies": "Missed. 20 were too large by 0.17 eV on average (53% of the measured mean), as an offset and not a factor, and the other hybrids' were larger still. In GaN about 0.07 eV of that comes from how the measured ones are defined. Changes within a host were good to 28%, and those over 0.1 eV had the right sign in 96% of pairs. Ten phonon energies were 37% too low, largely as they leave out the ions beyond the cell.", "light": "Missed. All 16 energies were too low, by 0.45 eV on average (17%; DD-r²SCAN's missed by 12% and HISS's by 11%) and by up to 1.3 in ZnO, though changes over 0.2 eV within a host all had the right sign. Ten widths in GaN were within 11% on average, but their order was unreliable.", "cross_sections": "Missed badly. 30 of 44 got a value. The 16 that release under three times their relaxation energy were off by a median factor of 10, and by up to 10⁵. The other 14 were off by a median factor of about 6,000, and by up to 10¹⁰ or more, nearly all too low, as were all 7 at attractive centres.", "barriers": "Missed. The cross-sections' own had a value for only 11, which missed by 0.02 eV on average, or as much as their size. Of the 16 classical barriers on the curves, 8 were under 0.1 eV, and the rest were 0.12 to 2.3 eV. So a high barrier or a small cross-section here doesn't show that the real capture is slow."}, "known_error": "A random sample, of 69 levels of 25 defects, was repeated in HSE06 in a cell about twice as large, at one k-point. In gaps over 2 eV the levels moved by 0.3% of the gap on average, the relaxation energies by 1.5% of their mean and the barriers by 5% of theirs. In narrower gaps those were 1.3%, 7% and 27%, the last mostly in a few cases. Cross-sections typically moved under twofold, but at worst by over 10⁵ (in Ge). By the later, fuller set of those repeats, about one in nine distances between the minima, and one in seven Huang–Rhys factors, moved by 10% or more. Searching 26 crossings in all coordinates changed their barriers by about 20% of their mean, and lowered 5 by over 0.1 eV. In a small cell, VASP's HSE06 repeated 172 sums of the two relaxation energies to 0.3% of their mean in the wider gaps, and to 0.5% in the narrower. In one more it ended in another electronic state, and was 55% higher. A barrier that rests on an extended curve is rough. Searching 47 defects again, with three times the random moves, found a state that was over 0.1 eV lower at 5 of their 154 stable charges (3%), all in oxides.", "definitions": "Q is the mass-weighted distance along the straight line from the higher charge's minimum (x = 0) to the lower's (x = 1). A charge's relaxation energy is its energy at the other's structure above its own minimum. Its phonon energy is from the cell's curvature along Q about that minimum, and its Huang–Rhys factor counts the phonons in its relaxation. A barrier on the curves is the least classical energy at which the two states meet, with the carrier at its band's edge. Tunnelling or a crossing off the line can make a real activation energy far lower, and a repulsive centre's field adds to it. Marcus's is (released − λ)²/4λ, for the mean relaxation energy λ, where the two are within twofold. A capture is inverted if it releases more than the final charge's relaxation energy. Light's energies are vertical ones, between the level and that band's edge. They're given where they lie in the gap and both charges keep the carrier on the defect, and don't show that it glows. A width is at half height, for a Gaussian. It takes one vibration along the line for all those in the cell, and so is narrower than they would give wherever soft and stiff ones both take part. A cross-section is for direct capture by many phonons alone, into one final structure, and is the coefficient over √(3kT/m), with the density-of-states mass. It leaves out capture through excited or hydrogen-like states, other vibrations, Auger capture and light, so a real one can be far larger. The carrier is taken to be in its band, though many oxides trap holes by themselves. A host's atom between the sites, with an empty site beside it, has sometimes just swung aside by about 1 Å, with its bonds whole. A small v is a vacancy.", "notes_with_values_in_HSE06_unless_they_name_another_method": ["Some of these results are doubtful; see the notes after them."], "band_gap_eV": {"HSE06": 7.82, "DD-r²SCAN": 10.58, "HISS": 8.97, "r²SCAN": 6.61}, "level_above_valence_band_eV": {"HSE06": 5.91, "DD-r²SCAN": 8.03, "HISS": 6.84, "r²SCAN": 5.12}, "distance_between_the_minima_u½Å": {"HSE06": 6.88, "DD-r²SCAN": 7.35, "HISS": 7.29, "r²SCAN": 6.74}, "longest_move_of_an_atom_Å": {"HSE06": 0.75, "DD-r²SCAN": 0.8, "HISS": 0.78, "r²SCAN": 0.73}, "part_of_each_relaxation_energy_from_ions_beyond_the_cell_eV": 0.33, "states": [{"charge": 0, "net_spin_μB": 1, "structure_in_HSE06": "One O lies between the sites, with 2 Si at 1.58 to 1.60 Å. One B lies 0.81 Å from a 2-fold site of O, with 1 O at 1.30 Å and 1 Si at 1.94 Å. One O lies between the sites, with 1 B at 1.30 Å and 1 Si at 1.64 Å. A 2-fold site of O is empty, 1.18 Å from the O, 2.72 Å from the B and 1.42 Å from the O.", "relaxation_energy_eV": {"HSE06": 2.43, "DD-r²SCAN": 2.78, "HISS": 2.7, "r²SCAN": 2.36}, "phonon_energy_meV": {"HSE06": 24, "DD-r²SCAN": 24, "HISS": 24, "r²SCAN": 24}, "Huang_Rhys_factor": {"HSE06": 89.0, "DD-r²SCAN": 100.0, "HISS": 100.0, "r²SCAN": 86.0}}, {"charge": -1, "net_spin_μB": 0, "structure_in_HSE06": "One O lies between the sites, with 2 Si at 1.59 to 1.60 Å. One B lies between the sites, with 1 O at 1.36 Å and 2 Si at 2.05 to 2.13 Å. One O lies between the sites, with 1 B at 1.36 Å and 1 Si at 1.60 Å. A 2-fold site of O is empty, 3.51 Å from the O, 1.10 Å from the B and 1.40 Å from the O. A 2-fold site of O is empty, 1.25 Å from the O, 2.72 Å from the B and 1.38 Å from the O. The two empty sites are 2.62 Å apart.", "relaxation_energy_eV": {"HSE06": 2.28, "DD-r²SCAN": 2.21, "HISS": 2.3, "r²SCAN": 2.13}, "phonon_energy_meV": {"HSE06": 40, "DD-r²SCAN": 38, "HISS": 39, "r²SCAN": 39}, "Huang_Rhys_factor": {"HSE06": 52.0, "DD-r²SCAN": 51.0, "HISS": 53.0, "r²SCAN": 49.0}}], "electron_capture": {"reaction": "B_i(0) + e⁻ → B_i(-1)", "centre": "neutral", "energy_released_eV": {"HSE06": 1.91, "DD-r²SCAN": 2.55, "HISS": 2.13, "r²SCAN": 1.48}, "barrier_on_the_curves_eV": {"HSE06": 0.07, "DD-r²SCAN": 0.08, "HISS": 0.02}, "Marcus's_barrier_eV": {"HSE06": 0.02, "DD-r²SCAN": 0.0, "HISS": 0.01, "r²SCAN": 0.07}, "emitted_light_eV": {"DD-r²SCAN": 0.35}, "absorbed_light_that_frees_the_carrier_eV": {"HSE06": 4.34, "DD-r²SCAN": 5.33, "HISS": 4.83, "r²SCAN": 3.85}, "direct_multiphonon_cross_section_at_300_K_cm²": {"HSE06": 2e-16, "DD-r²SCAN": 2e-16, "HISS": 7.1e-16, "r²SCAN": 1.2e-18}, "its_range_among_the_hybrids_in_decades": 0.6, "in_HSE06": {"coupling_eV_per_u½Å": 0.0028, "coupling_taken_at": "B_i(-1)", "Sommerfeld_factor_at_300_K": 1.0, "coefficient_at_300_K_cm³_per_s": 3.3e-09, "cross_section_cm²": {"150 K": 2.8e-16, "450 K": 1.8e-16}, "its_activation_energy_near_300_K_eV": -0.01}}, "hole_capture": {"reaction": "B_i(-1) + h⁺ → B_i(0)", "centre": "attractive", "energy_released_eV": {"HSE06": 5.91, "DD-r²SCAN": 8.03, "HISS": 6.84, "r²SCAN": 5.12}, "barrier_on_the_curves_eV": {"HSE06": "over 2.5", "DD-r²SCAN": "over 2.5", "HISS": "over 2.5", "r²SCAN": "not found, as too few points count"}, "Marcus's_barrier_eV": {"HSE06": 1.35, "DD-r²SCAN": "over 2.5", "HISS": 1.89, "r²SCAN": 0.92}, "emitted_light_eV": {"HSE06": 3.48, "DD-r²SCAN": 5.25, "HISS": 4.14, "r²SCAN": 2.76}, "its_width_at_0_K_eV": {"HSE06": 0.64, "DD-r²SCAN": 0.67, "HISS": 0.66, "r²SCAN": 0.63}, "absorbed_light_that_frees_the_carrier_eV": {"DD-r²SCAN": 10.24}, "doubts_on_the_cross_section": "An attractive centre often captures much faster through its hydrogen-like states.", "direct_multiphonon_cross_section_at_300_K_cm²": {"HSE06": "under 1e-24", "DD-r²SCAN": "under 1e-24", "HISS": "under 1e-24"}, "in_HSE06": {"coupling_eV_per_u½Å": 0.0058, "coupling_taken_at": "B_i(0)", "Sommerfeld_factor_at_300_K": 63.0}}, "agreement_between_methods": {"the_level_lies": {"in the gap's upper half": "HSE06, DD-r²SCAN, HISS and r²SCAN"}, "the_lower_barrier_on_the_curves_is": {"the electron's": "HSE06, DD-r²SCAN and HISS"}, "the_electron's_capture_is": {"not inverted": "HSE06, HISS and r²SCAN", "inverted": "DD-r²SCAN"}, "the_hole's_capture_is": {"inverted": "HSE06, DD-r²SCAN, HISS and r²SCAN"}, "range_of_λ_among_the_hybrids_as_percent_of_its_mean": 6}, "atoms_in_HSE06": {"orbital_that_takes_the_carrier": "By Löwdin's projections at x = 0.43 and one k-point, which can make like atoms differ, it has 59% on B1 (mostly p), 11% on Si3 (mostly p), 6% on O2 (mostly p) and 6% on Si4 (mostly p), and 1% on the half of the atoms that is furthest from the defect.", "bonds_and_near_distances_that_change_most_Å_from_0_to_-1": ["Si4–B1 3.240 → 2.135", "Si4–O7 1.610 → 1.782", "Si3–B1 1.939 → 2.049", "Si4–O5 1.611 → 1.684", "Si4–O4 1.614 → 1.687", "Si4–O6 1.611 → 1.678"], "columns": "atom | place at x = 0, in Å from the defect's middle | move to x = 1, in Å | moments at x = 0 and 1, in μB | Bader charges likewise", "nearest_atoms": ["O1 | 0.64 -1.51 0.82 | -0.09 -0.04 0.07 | 0.00 0.00 | -1.68 -1.68", "B1 | -0.94 1.38 -0.98 | -0.17 0.25 0.68 | 0.54 0.00 | 0.27 -0.13", "O2 | -0.26 0.55 -0.24 | 0.00 0.04 0.12 | 0.09 0.00 | -1.67 -1.67", "Si1 | -0.64 -1.02 0.02 | -0.02 0.06 0.02 | 0.02 0.00 | 3.35 3.35", "Si2 | 1.80 -1.21 1.87 | -0.06 0.00 0.02 | 0.00 0.00 | 3.35 3.34", "Si3 | -2.47 1.48 -2.17 | 0.07 0.08 0.27 | 0.15 0.00 | 3.11 2.85", "O3 | -1.71 2.07 -3.49 | 0.27 -0.04 0.34 | 0.01 0.00 | -1.68 -1.68", "O4 | -1.89 3.86 0.36 | -0.14 0.32 0.03 | 0.02 0.00 | -1.68 -1.68", "O5 | 0.60 3.18 0.92 | 0.14 0.10 0.00 | 0.01 0.00 | -1.68 -1.68", "O6 | -1.39 2.06 2.23 | -0.06 -0.06 0.02 | 0.00 0.00 | -1.68 -1.67", "Si4 | -0.87 3.42 1.53 | -0.06 -0.25 -0.37 | 0.02 0.00 | 3.35 3.19", "O7 | -0.80 4.58 2.65 | 0.02 -0.22 -0.16 | 0.00 0.00 | -1.68 -1.65"]}, "curves_in_HSE06": {"columns": "x | Q in u½Å | the cell's energy in eV above its own minimum, of B_i(0) | of B_i(-1). Brackets mark a point that the curve leaves out, as one charge's electrons are changing their state there or before it, and a dash one that wasn't obtained.", "points": ["-0.75 | -5.18 | 2.608 | 4.739", "-0.57 | -3.91 | 1.415 | 3.576", "-0.39 | -2.68 | 0.623 | 2.780", "-0.22 | -1.52 | 0.187 | 2.298", "0.00 | 0.00 | 0.000 | 1.943", "0.14 | 0.98 | 0.062 | 1.781", "0.29 | 1.97 | 0.217 | 1.580", "0.43 | 2.95 | 0.427 | 1.289", "0.57 | 3.93 | 0.676 | 0.909", "0.71 | 4.92 | 0.995 | 0.496", "0.86 | 5.90 | 1.444 | 0.149", "1.00 | 6.88 | 2.095 | 0.000", "1.15 | 7.88 | 3.051 | 0.214", "1.24 | 8.51 | 3.868 | 0.631", "1.34 | 9.22 | 5.040 | 1.436", "1.44 | 9.89 | 6.520 | 2.643"]}, "host_crystal": {"primitive_cell_Å": ["4.9192 0.0000 0.0000", "-2.4596 4.2602 0.0000", "0.0000 0.0000 5.4160"], "supercell_matrix": [[-2, 1, 0], [-2, -3, 0], [2, 1, 2]], "nearest_image_Å": 13, "means_over_directions_in_r²SCAN": {"optical_permittivity": 2.4, "static_permittivity": 4.5, "mean_longitudinal_optical_phonon_meV": 124}, "masses_of_one_band_and_valley_in_HSE06": {"electron": {"density_of_states": 0.49, "harmonic_mean": 0.49}, "hole": {"density_of_states": 4.2, "harmonic_mean": 3.0}}}, "notes_on_the_results": {"notes_with_values_in_HSE06_unless_they_name_another_method": ["B_i(0) is never the lowest charge (a negative U), by at least 0.20 eV: +1 and -1 are equal at 4.77 eV from the valence band's edge.", "This B_i(-1) lies 1.34 eV above the lowest that was found at that charge, and so is metastable. The level between the two charges' lowest states is at 4.57 eV from the valence band's edge.", "At the other charge's structure B_i(-1) has a lower electronic state than the one whose values are given: by 0.11 eV in HSE06 (net spin 0 μB), 0.27 eV in DD-r²SCAN (net spin 2 μB), 0.15 eV in HISS (net spin 0 μB) and 0.17 eV in r²SCAN (net spin 0 μB).", "In HSE06, DD-r²SCAN, HISS and r²SCAN an atom moves by over 0.6 Å, so one straight vibration describes the change only roughly.", "A level that involves a strongly relaxed state can depend on the cell. "]}, "run_times": ["HSE06 relaxation and search for lower electronic states in our DFT code, 4 runs (145 atoms): 18 to 26 s each on one H100.", "HSE06 in our DFT code: both charges' relaxations, the points of both curves, and the searches for lower electronic states (145 atoms): 149 s on one H100.", "HSE06 relaxation of the perfect supercell, and band edges in the primitive cell, in our DFT code (144 atoms): 15 s on one H200.", "HSE06 electron–phonon couplings with the band edges in our DFT code (145 atoms): 144 s on one H100.", "DD-r²SCAN in our DFT code: both charges' relaxations, the points of both curves, and the searches for lower electronic states (145 atoms): 222 s on one H100.", "DD-r²SCAN relaxation of the perfect supercell, and band edges in the primitive cell, in our DFT code (144 atoms): 14 s on one H200.", "HISS in our DFT code: both charges' relaxations, the points of both curves, and the searches for lower electronic states (145 atoms): 215 s on one H100.", "HISS relaxation of the perfect supercell, and band edges in the primitive cell, in our DFT code (144 atoms): 24 s on one H200.", "r²SCAN in our DFT code: both charges' relaxations, the points of both curves, and the searches for lower electronic states (145 atoms): 813 s on 32 vCPUs (Intel Xeon).", "r²SCAN relaxation of the perfect supercell, and band edges in the primitive cell, in our DFT code (144 atoms): 10 s on 32 vCPUs (AMD EPYC)."]}